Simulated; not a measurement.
{"material": "amorphous Hf₀.₈Al₀.₂O₁.₉ on monolayer WSe₂", "family": "amorphous insulators on monolayer channels", "design": {"channel": "WSe2", "host": "Hf", "guest": "Al", "share": 0.2, "nitrogen": 0}, "what": "one cell of amorphous Hf₀.₈Al₀.₂O₁.₉", "formula": "Al8Hf32O76", "method": "Quenched from the melt with the learned potential PET-MAD, which also gave the vibrations, and relaxed with its cell in r²SCAN (our DFT code). The gap with vibrations is from one snapshot, so its difference from the gap at rest is noisy. A gap is at Γ. It passes over one filled level for every 20 anions, and up to as many empty ones that are spread over fewer than ten atoms. The optical permittivity is from r²SCAN in VASP.", "check_against_measurements": {"summary": "This method failed its check, against 20 barriers for holes by photoemission on MoS₂ and WS₂ of one or more layers. A change of insulator was 1.31 eV off (root mean square), where 0.5 was allowed and predicting no change gives 1.28. The values were 1.0 eV off, and the worst, one each of TiO₂ and ZnO, 2.5 eV. Three changes of channel on silica were 0.95 eV off, against 0.57. Six conduction edges by internal photoemission were from 0.4 eV too low to 1.4 eV too high. These figures are from before hydrogen was tethered to the anions in the melt. The channel's gap, which the barrier for electrons subtracts, is unchecked, as are the density, the permittivity and the bonds.", "properties": {}}, "caveats": ["By our own rule, a cell is partly crystallised if its cations' strongest Bragg peak is over half a perfect crystal's. Glassy ones have 0.15 to 0.4 of it, and some lie between.", "The hybrid's gaps of these glasses can miss those of real films by about 2 eV either way. Silica's is 9.9 eV against a measured 8.9 (Afanas'ev and Stesmans, 2000)."], "quench_ps": 13.8, "partly_crystallised": false, "density_g_cm3": 7.901, "optical_permittivity_zz": 3.851, "gap_ev": {"r2scan": 4.499, "hse06": 5.578, "dielectric_dependent_pbe0": 6.429, "dielectric_dependent_pbe0_with_vibrations": 6.259}, "cations": {"Al": {"anions_around": 4.5, "median_bond_angstrom": 1.789}, "Hf": {"anions_around": 6.281, "median_bond_angstrom": 2.099}}, "largest_force_left_ev_angstrom": 0.024, "structure_from_learned_potential": {"lattice_angstrom": [[11.47, 0.0, 0.0], [0.0, 11.47, 0.0], [0.0, 0.0, 11.47]], "sites_fractional": [["O", 0.2892, 0.624, 0.2348], ["O", 0.5153, 0.3453, 0.5425], ["O", 0.3064, 0.5273, 0.4312], ["O", 0.6963, 0.218, 0.5974], ["Hf", 0.4839, 0.9144, 0.4589], ["O", 0.2959, 0.237, 0.6405], ["O", 0.2315, 0.4608, 0.6869], ["Hf", 0.0032, 0.4035, 0.1648], ["Hf", 0.2566, 0.707, 0.3943], ["Hf", 0.1394, 0.6131, 0.6996], ["O", 0.7586, 0.145, 0.363], ["Al", 0.1085, 0.8515, 0.0215], ["Hf", 0.1255, 0.2603, 0.3577], ["O", 0.1311, 0.851, 0.424], ["Hf", 0.0156, 0.9742, 0.5094], ["O", 0.1247, 0.6473, 0.5233], ["Hf", 0.6658, 0.753, 0.3009], ["Hf", 0.8447, 0.0196, 0.9943], ["Hf", 0.6102, 0.3414, 0.7023], ["Hf", 0.7146, 0.7005, 0.8864], ["O", 0.9945, 0.6977, 0.2938], ["O", 0.3523, 0.3878, 0.1053], ["O", 0.0365, 0.1404, 0.982], ["O", 0.2487, 0.7439, 0.7351], ["Hf", 0.9663, 0.7073, 0.4623], ["Hf", 0.2812, 0.071, 0.5852], ["O", 0.3185, 0.2859, 0.3564], ["O", 0.859, 0.3127, 0.1051], ["O", 0.5306, 0.7148, 0.2061], ["O", 0.8595, 0.0311, 0.5702], ["O", 0.7827, 0.5356, 0.8727], ["Al", 0.0579, 0.2891, 0.9372], ["O", 0.7228, 0.3485, 0.3146], ["O", 0.5093, 0.1332, 0.4092], ["O", 0.9524, 0.3947, 0.9062], ["O", 0.2811, 0.1179, 0.0015], ["Hf", 0.7756, 0.3557, 0.9401], ["Hf", 0.9085, 0.731, 0.1474], ["O", 0.4119, 0.7505, 0.464], ["O", 0.2837, 0.0439, 0.7727], ["O", 0.4954, 0.2052, 0.1704], ["O", 0.7478, 0.7334, 0.7218], ["O", 0.9718, 0.9925, 0.3394], ["O", 0.6888, 0.0028, 0.7056], ["O", 0.3768, 0.3642, 0.8868], ["Hf", 0.5632, 0.6337, 0.5579], ["O", 0.6045, 0.3567, 0.8789], ["O", 0.955, 0.8994, 0.0535], ["O", 0.9888, 0.1931, 0.6943], ["O", 0.3655, 0.606, 0.0167], ["O", 0.145, 0.1044, 0.4522], ["O", 0.6505, 0.4129, 0.0829], ["Hf", 0.9776, 0.5866, 0.9337], ["Hf", 0.079, 0.0652, 0.8028], ["O", 0.7884, 0.1806, 0.9003], ["O", 0.4964, 0.439, 0.2821], ["Hf", 0.1089, 0.327, 0.6661], ["O", 0.7079, 0.9252, 0.9527], ["O", 0.4483, 0.9955, 0.6116], ["O", 0.7873, 0.343, 0.743], ["O", 0.1438, 0.5518, 0.8765], ["Al", 0.5402, 0.0305, 0.7299], ["Hf", 0.8181, 0.145, 0.7179], ["O", 0.1279, 0.0001, 0.6442], ["Al", 0.5593, 0.8928, 0.9628], ["O", 0.1438, 0.4176, 0.2696], ["O", 0.4689, 0.9328, 0.0773], ["O", 0.8162, 0.0912, 0.1591], ["O", 0.3239, 0.9841, 0.4372], ["O", 0.1397, 0.1544, 0.2201], ["O", 0.2753, 0.8167, 0.9957], ["O", 0.1607, 0.247, 0.8287], ["O", 0.5073, 0.1828, 0.7436], ["O", 0.9576, 0.2897, 0.3024], ["Hf", 0.6528, 0.4885, 0.2441], ["Hf", 0.3447, 0.4115, 0.554], ["Hf", 0.8419, 0.5278, 0.6881], ["Hf", 0.8024, 0.9837, 0.3092], ["O", 0.1507, 0.9534, 0.1303], ["O", 0.9348, 0.545, 0.1063], ["Al", 0.1517, 0.0981, 0.0812], ["Hf", 0.3538, 0.1945, 0.8423], ["O", 0.4824, 0.1622, 0.9639], ["Al", 0.4133, 0.1776, 0.2989], ["O", 0.913, 0.0157, 0.8172], ["Hf", 0.2986, 0.8706, 0.8366], ["O", 0.6267, 0.6044, 0.4013], ["O", 0.3434, 0.0622, 0.2291], ["O", 0.9966, 0.4508, 0.6612], ["Al", 0.822, 0.2331, 0.2406], ["Hf", 0.38, 0.7456, 0.1267], ["O", 0.5631, 0.7396, 0.9516], ["Hf", 0.3241, 0.4542, 0.2687], ["O", 0.9524, 0.8286, 0.5932], ["O", 0.1269, 0.9172, 0.8803], ["O", 0.8577, 0.5962, 0.5303], ["O", 0.0645, 0.7061, 0.0406], ["O", 0.6043, 0.8112, 0.5597], ["O", 0.8044, 0.8265, 0.4293], ["O", 0.6156, 0.9235, 0.3449], ["Hf", 0.2738, 0.4776, 0.9696], ["O", 0.4776, 0.9334, 0.8354], ["O", 0.1287, 0.3722, 0.0434], ["O", 0.8535, 0.7166, 0.9761], ["Hf", 0.7722, 0.8696, 0.6085], ["Hf", 0.5026, 0.3241, 0.0345], ["Al", 0.4163, 0.0787, 0.0887], ["O", 0.6606, 0.5121, 0.6506], ["O", 0.7806, 0.8488, 0.1974], ["O", 0.4322, 0.5471, 0.6207], ["Hf", 0.6329, 0.2453, 0.4394], ["O", 0.1548, 0.3462, 0.5054], ["O", 0.9711, 0.6412, 0.7633], ["O", 0.294, 0.8307, 0.2646], ["O", 0.7602, 0.6294, 0.2136], ["Hf", 0.1973, 0.9781, 0.3006]]}, "structure_after_r2scan": {"lattice_angstrom": [[11.408, -0.315, 0.511], [-0.315, 11.313, 0.12], [0.511, 0.12, 11.667]], "sites_fractional": [["O", 0.2524, 0.6544, 0.2618], ["O", 0.5414, 0.3489, 0.5468], ["O", 0.3118, 0.5349, 0.4236], ["O", 0.7043, 0.2148, 0.6107], ["Hf", 0.5101, 0.8827, 0.4928], ["O", 0.3001, 0.2628, 0.587], ["O", 0.2452, 0.4625, 0.6555], ["Hf", 0.9904, 0.3806, 0.1434], ["Hf", 0.2738, 0.7355, 0.4105], ["Hf", 0.1497, 0.6048, 0.6955], ["O", 0.7447, 0.1188, 0.38], ["Al", 0.1018, 0.8494, 0.0117], ["Hf", 0.1115, 0.2602, 0.3396], ["O", 0.1189, 0.86, 0.4184], ["Hf", 0.0324, 0.0031, 0.5121], ["O", 0.13, 0.6628, 0.5283], ["Hf", 0.6182, 0.7406, 0.2812], ["Hf", 0.837, 0.0111, 0.0025], ["Hf", 0.6224, 0.3395, 0.7083], ["Hf", 0.713, 0.6973, 0.9027], ["O", 0.9617, 0.7108, 0.3065], ["O", 0.34, 0.372, 0.1045], ["O", 0.0288, 0.1301, 0.971], ["O", 0.2667, 0.7397, 0.7232], ["Hf", 0.9755, 0.7307, 0.4708], ["Hf", 0.3163, 0.0861, 0.5515], ["O", 0.2933, 0.3094, 0.3324], ["O", 0.8279, 0.3024, 0.1151], ["O", 0.5067, 0.7295, 0.1699], ["O", 0.8866, 0.0592, 0.5963], ["O", 0.7932, 0.5312, 0.8793], ["Al", 0.0508, 0.2795, 0.9032], ["O", 0.687, 0.3148, 0.3259], ["O", 0.4487, 0.1553, 0.4144], ["O", 0.9518, 0.394, 0.9307], ["O", 0.2738, 0.1028, 0.9895], ["Hf", 0.7699, 0.3503, 0.9522], ["Hf", 0.893, 0.7167, 0.155], ["O", 0.4569, 0.7403, 0.4098], ["O", 0.3063, 0.0433, 0.7412], ["O", 0.4994, 0.2109, 0.1667], ["O", 0.7662, 0.7434, 0.7461], ["O", 0.9844, 0.0207, 0.3484], ["O", 0.6969, 0.0097, 0.7292], ["O", 0.3815, 0.3674, 0.8829], ["Hf", 0.64, 0.6267, 0.5609], ["O", 0.6105, 0.3527, 0.8817], ["O", 0.9487, 0.8966, 0.0499], ["O", 0.9915, 0.2232, 0.7632], ["O", 0.3199, 0.5858, 0.0738], ["O", 0.1955, 0.0921, 0.4211], ["O", 0.6458, 0.4145, 0.0796], ["Hf", 0.9785, 0.5862, 0.9399], ["Hf", 0.0764, 0.0572, 0.7986], ["O", 0.7829, 0.1716, 0.9158], ["O", 0.4834, 0.4699, 0.2605], ["Hf", 0.1263, 0.3094, 0.6455], ["O", 0.7029, 0.8997, 0.964], ["O", 0.5172, 0.044, 0.5769], ["O", 0.7997, 0.3406, 0.7509], ["O", 0.1525, 0.5454, 0.8742], ["Al", 0.5504, 0.0435, 0.723], ["Hf", 0.8225, 0.1556, 0.7343], ["O", 0.1331, 0.0768, 0.6318], ["Al", 0.5493, 0.8825, 0.9494], ["O", 0.1262, 0.4197, 0.2484], ["O", 0.4543, 0.9325, 0.0623], ["O", 0.8125, 0.076, 0.1698], ["O", 0.3331, 0.9094, 0.5113], ["O", 0.1221, 0.1563, 0.2034], ["O", 0.2709, 0.8095, 0.9801], ["O", 0.1833, 0.2413, 0.8138], ["O", 0.5062, 0.1895, 0.7454], ["O", 0.939, 0.2822, 0.2897], ["Hf", 0.6491, 0.4667, 0.2457], ["Hf", 0.3821, 0.4393, 0.5382], ["Hf", 0.864, 0.5217, 0.7036], ["Hf", 0.8116, 0.9681, 0.3233], ["O", 0.1426, 0.9488, 0.1187], ["O", 0.9291, 0.5335, 0.118], ["Al", 0.1366, 0.0994, 0.0688], ["Hf", 0.3525, 0.1908, 0.8459], ["O", 0.477, 0.1658, 0.9634], ["Al", 0.3917, 0.2004, 0.2855], ["O", 0.9076, 0.0051, 0.8183], ["Hf", 0.303, 0.8701, 0.8202], ["O", 0.6477, 0.5965, 0.394], ["O", 0.327, 0.0783, 0.2187], ["O", 0.022, 0.4514, 0.6639], ["Al", 0.7994, 0.2172, 0.251], ["Hf", 0.3491, 0.76, 0.1277], ["O", 0.545, 0.7288, 0.9298], ["Hf", 0.3052, 0.4837, 0.2484], ["O", 0.9771, 0.8542, 0.611], ["O", 0.1291, 0.9101, 0.8674], ["O", 0.8508, 0.6162, 0.5542], ["O", 0.0593, 0.7023, 0.0446], ["O", 0.6233, 0.8037, 0.5891], ["O", 0.8314, 0.8562, 0.4661], ["O", 0.6235, 0.9098, 0.3592], ["Hf", 0.2647, 0.4619, 0.9722], ["O", 0.4808, 0.9342, 0.823], ["O", 0.1276, 0.3422, 0.0219], ["O", 0.8535, 0.7084, 0.9848], ["Hf", 0.7988, 0.8864, 0.6416], ["Hf", 0.4964, 0.3281, 0.0331], ["Al", 0.4096, 0.0779, 0.0829], ["O", 0.6813, 0.5092, 0.6786], ["O", 0.7746, 0.835, 0.2182], ["O", 0.4775, 0.5686, 0.6005], ["Hf", 0.6127, 0.2054, 0.4668], ["O", 0.0586, 0.2649, 0.5052], ["O", 0.9857, 0.6408, 0.7701], ["O", 0.3007, 0.8581, 0.2707], ["O", 0.7258, 0.6238, 0.1863], ["Hf", 0.1774, 0.9801, 0.282]]}, "run_times": ["r²SCAN and HSE06 on the channel in our DFT code, 2 runs (3 to 12 atoms): 24 to 45 s each on 16 vCPUs (AMD EPYC, Intel Xeon).", "melt, quench and vibrations of the glass with PET-MAD, 6 runs (116 atoms): 1,861 to 2,797 s each on 4 vCPUs (AMD EPYC).", "r²SCAN relaxation of the glass in our DFT code, 6 runs (116 atoms): 190 to 754 s each on 16 vCPUs (AMD EPYC, Intel Xeon).", "levels of the glass in our DFT code, once with HSE06 and twice with dielectric-dependent PBE0, 6 runs (116 atoms): 586 to 992 s each on 16 vCPUs (AMD EPYC, Intel Xeon).", "melt and quench of the film with PET-MAD, 16 runs (128 atoms): 2,129 to 2,770 s each on 4 vCPUs (AMD EPYC).", "relaxation of the sheet on the film with PET-MAD and D3, 16 runs (164 atoms): 267 to 908 s each on 4 vCPUs (AMD EPYC, Intel Xeon).", "r²SCAN+rVV10 relaxation of the stack in our DFT code, 16 runs (164 atoms): 98 to 241 s each on 16 vCPUs (AMD EPYC, Intel Xeon)."]}